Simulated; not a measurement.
{"film": "amorphous SiOₓ with x = 1.75", "guest": "Ti", "charge": "+1", "method": "Plane-wave PAW DFT in our DFT code, at Γ, in fixed periodic cells with one added atom of the guest. Many starts were proposed by a learned potential, and r²SCAN found every structure here, with a cutoff of 330 eV, coarse grids and a held total spin. Energies are single points at those structures, with a free spin and the program's search for lower electronic states, in r²SCAN, r²SCAN+rVV10 and PBEsol at 570 eV, and in HSE06 and DD-PBE0 at 510 eV. (The cutoffs are smooth, and the program's warnings quote their upper ends, 10% higher.) Another method may prefer another site, spin or path than r²SCAN's. DD-PBE0 is PBE0 with 1/ε∞ of exact exchange, here 0.43. A full shell with a wide gap was tested for a magnetic state only in r²SCAN. There is no spin–orbit coupling, and no thermal or zero-point term. A cell's highest filled and lowest empty Kohn–Sham levels are given where they lie at the guest, shifted for its images, which can put them outside the gap.", "cells": "The film is modelled by 5 periodic cells, with no surface, which were chosen from 12 for a low energy and a wide gap. Each was built from chosen groups, with no dangling bond, by Wooten, Winer and Weaire's bond switching on our own rough springs, at a chosen 2.2 g/cm³, so its chemistry is assumed, and a deposited film has more defects. The learned potential PET-MAD-S 1.6 then relaxed each, with or without a brief anneal, and kept whichever of 30 or more local disturbances lowered it, and r²SCAN+rVV10 relaxed it to zero stress. This record uses 2 of them.", "check_against_measurements": "This film and charge haven't been checked. In the method's main check, which it missed, singly charged ions' barriers in SiO₂ and As₂Se₃ were about a quarter too low. Six looser comparisons were from 56% too low to 31% too high, and four disputed or doubtful measurements were missed by factors of 2 to 9.", "known_errors": "Cells' barriers scatter by a median 21% of their mean. A missed chain leaves a barrier too high, and a missed site too low. Searched twice as hard from another seed, 11 barriers under 2.8 eV moved by a mean of 7% (37% at worst). Higher ones are usually too high: 11 moved by a mean of 12% (39% at worst), mostly downwards. The RPA, at r²SCAN's structures, differed from 113 full shells' barriers by a mean of 4%, and VASP's r²SCAN from 14 barriers by 1%. In cells four times as large, 9 barriers at charge +1 moved by a mean of 1.4%, and 3 other saddles weren't found again. Real films have rarer and deeper traps, and other defects, than a few small cells do.", "film_alone": {"atoms_in_a_cell": {"Si": 40, "O": 70}, "density_g_per_cm3": 2.28, "r²SCAN_permittivity_at_Γ_as_a_median_of_three_cells": {"static": 4.16, "optical": 2.35}, "gap_at_Γ_eV": {"r²SCAN": 4.88, "r²SCAN+rVV10": 4.83, "PBEsol": 4.38, "HSE06": 5.78, "DD-PBE0": 8.06}}, "definitions": "A cell's barrier is the highest top on the lowest chain of hops found that takes the guest from its lowest site to a site at least 10 Å away, and counts from the lowest site. The search, in r²SCAN, pulled the guest from the low sites in many directions, ran elastic bands between some of them, converged the saddles that mattered, and relaxed to both sides of each. The other methods were run only at the first site and r²SCAN's one or two highest tops, so they can miss their own highest. It's that atom's own barrier, with no field and no other defect. The charge is the whole cell's, and the barrier has no correction for its images. The film's strain energy is that of its atoms as they stand, with the guest taken away, over the untouched film. Its lasting change compares the last site with the first, each emptied and relaxed. Two of the film's atoms count as bonded up to 0.33 Å over their covalent radii's sum, unless both are Si, Ge, B or P and they share two or more N, O or C neighbours. A bond is listed as broken or made only if their distance also changes by over 0.5 Å, and a metal's contacts with metals, Si or Ge aren't listed.", "this_charge's_mean_energy_over_the_stablest_at_mid-gap_eV": {"r²SCAN": 0.23, "HSE06": 0.24}, "mean_barrier_eV": {"r²SCAN": 1.49, "r²SCAN+rVV10": 1.52, "PBEsol": 1.56, "HSE06": 1.42, "DD-PBE0": 1.38}, "methods_spread_percent_of_r²SCAN's": 12, "methods_agree_on_the_cells'_order": true, "rates": {"about": "log₁₀ of the rate a second of such a move, from each method's mean barrier, with an assumed prefactor of 10¹³ a second, no field, and the film and the charge unchanged. An error of 0.2 eV is 1.5 powers of ten at 400 °C.", "100 °C": {"r²SCAN": -7.1, "r²SCAN+rVV10": -7.5, "PBEsol": -8.1, "HSE06": -6.2, "DD-PBE0": -5.6, "r²SCAN's_slowest_and_fastest_cells": [-12.9, -1.4]}, "400 °C": {"r²SCAN": 1.8, "r²SCAN+rVV10": 1.6, "PBEsol": 1.3, "HSE06": 2.4, "DD-PBE0": 2.7, "r²SCAN's_slowest_and_fastest_cells": [-1.3, 5.0]}}, "by_cell": {"cell 1": {"search": "273 pulls and 17 bands met 85 sites and 27 converged saddles, in 7,990 force calls, of which the last 3,823 gained little or nothing.", "barrier_eV": {"r²SCAN": 1.07, "r²SCAN+rVV10": 1.11, "PBEsol": 1.31, "HSE06": 0.95, "DD-PBE0": 0.99}, "r²SCAN": {"lowest_site": {"film's_bonds_changed": "none", "neighbours_Å": "O 2.14, O 2.27, O 2.33, O 2.37", "cell's_moment_μB": 3.0, "guest's_Hirshfeld_moment_μB": 2.32, "highest_filled_level": {"over_the_film's_valence_edge_eV": 2.07, "share_on_the_guest": 0.8}, "film's_strain_energy_eV": 0.69, "atoms_within_3.6_Å_of_the_guest_xyz": "O -1.23 1.56 0.80; O 0.14 -2.26 0.22; O 2.32 -0.18 -0.11; O -0.31 -1.28 -1.97; O -2.78 0.37 -0.80; Si -0.06 -2.77 -1.35; Si -2.41 1.90 -0.33; Si -0.42 2.58 1.89; Si 3.02 0.32 1.32; Si 0.08 -2.88 1.76; O -0.75 -1.90 2.75; O -0.78 0.96 -3.27; O -1.67 2.70 -1.52; Si -0.47 -0.60 -3.50"}, "highest_top": {"distance_from_the_lowest_site_Å": 7.8, "film's_bonds_changed_since_then": "none", "neighbours_Å": "O 2.39, O 2.43, O 2.60", "cell's_moment_μB": 3.0, "guest's_Hirshfeld_moment_μB": 2.65, "highest_filled_level": {"over_the_film's_valence_edge_eV": 2.12, "share_on_the_guest": 0.91}, "lowest_empty_level": {"over_the_film's_valence_edge_eV": 3.38, "share_on_the_guest": 0.58}, "film's_strain_energy_eV": 0.52, "atoms_within_3.6_Å_of_the_guest_xyz": "O -0.92 -1.58 1.53; O 1.05 -1.14 -1.87; O 1.60 -1.50 1.39; Si 0.38 -2.59 1.28; O -2.76 1.11 0.63; O 2.28 1.00 -1.83; O 0.37 -3.11 -0.24; Si 0.61 -2.72 -1.79; Si 2.01 -0.22 -2.89"}, "hops": [{"top_eV": 0.93, "neighbours_at_the_top_Å": "O 2.21, O 2.27, O 2.74, O 2.78", "next_site_eV": 0.37, "neighbours_there_Å": "O 2.20, O 2.28, O 2.40, O 2.42, O 2.51", "guest_moves_Å": 4.9, "film's_largest_move_Å": 0.3, "lesser_sites_passed": 2}, {"top_eV": 0.97, "top_is": "the highest point of a pull or a band, as no saddle converged", "neighbours_at_the_top_Å": "O 2.28, O 2.28, O 2.35, O 2.60", "next_site_eV": 0.59, "neighbours_there_Å": "O 2.21, O 2.25, O 2.26, O 2.29, O 2.30", "guest_moves_Å": 4.0, "film's_largest_move_Å": 0.3, "lesser_sites_passed": 3}, {"top_eV": 1.07, "neighbours_at_the_top_Å": "O 2.39, O 2.43, O 2.60", "next_site_eV": 0.65, "neighbours_there_Å": "O 2.15, O 2.24, O 2.29, O 2.72", "guest_moves_Å": 3.9, "film's_largest_move_Å": 0.4, "lesser_sites_passed": 1}, {"top_eV": 0.88, "neighbours_at_the_top_Å": "O 2.13, O 2.19, O 2.33, O 2.67", "next_site_eV": 0.46, "neighbours_there_Å": "O 2.23, O 2.28, O 2.32, O 2.41, O 2.69, O 2.85", "guest_moves_Å": 2.3, "film's_largest_move_Å": 0.3, "lesser_sites_passed": 1}], "film's_bonds_changed_at_the_end": "none", "lasting_change_in_the_film_eV": 0.0}}, "cell 2": {"search": "137 pulls and 13 bands met 86 sites and 10 converged saddles, in 4,835 force calls, of which the last 3,920 gained little or nothing.", "barrier_eV": {"r²SCAN": 1.91, "r²SCAN+rVV10": 1.94, "PBEsol": 1.8, "HSE06": 1.9, "DD-PBE0": 1.76}, "r²SCAN": {"lowest_site": {"film's_bonds_changed": {"broken": {"Si–O": 1}}, "neighbours_Å": "O 1.80, O 2.03, O 2.15, O 2.28, O 2.36, Si 2.93", "cell's_moment_μB": 1.0, "guest's_Hirshfeld_moment_μB": 0.93, "highest_filled_level": {"over_the_film's_valence_edge_eV": 0.26, "share_on_the_guest": 0.83}, "lowest_empty_level": {"over_the_film's_valence_edge_eV": 2.16, "share_on_the_guest": 0.76}, "film's_strain_energy_eV": 7.41, "atoms_within_3.6_Å_of_the_guest_xyz": "O -0.74 -0.76 1.45; O 0.16 0.14 -2.02; O 1.23 1.10 1.38; O -1.03 -1.73 -1.07; O -0.23 2.35 -0.09; Si 0.41 -1.64 -2.02; Si 0.39 2.52 1.43; Si 2.33 -1.73 -0.44; O 2.71 -1.01 1.01; Si 2.39 0.11 2.17; Si -0.75 0.96 -3.15; Si -1.22 -1.50 2.80; O -0.81 2.46 2.49"}, "highest_top": {"distance_from_the_lowest_site_Å": 1.0, "film's_bonds_changed_since_then": {"made": {"Si–O": 1}}, "neighbours_Å": "O 2.04, O 2.05, O 2.08, O 2.23, O 2.29, Si 2.57", "cell's_moment_μB": 1.0, "guest's_Hirshfeld_moment_μB": 1.16, "lowest_empty_level": {"over_the_film's_valence_edge_eV": 2.28, "share_on_the_guest": 0.63}, "film's_strain_energy_eV": 4.8, "atoms_within_3.6_Å_of_the_guest_xyz": "O -1.20 -1.35 0.95; O -1.10 -0.60 -1.62; O 0.41 0.94 1.81; O 1.67 -1.09 1.01; O -0.95 2.08 0.06; Si 1.42 -2.11 -0.39; Si -1.02 -2.20 -0.88; Si -0.52 2.28 1.63; Si 1.54 -0.18 2.41; Si -1.72 0.30 -2.88; O -1.48 1.86 -2.42; Si -1.91 -1.81 2.37; O 2.66 -1.94 -1.44; Si -1.73 2.91 -1.19"}, "hops": [{"top_eV": 1.91, "neighbours_at_the_top_Å": "O 2.04, O 2.05, O 2.08, O 2.23, O 2.29, Si 2.57", "next_site_eV": 0.82, "neighbours_there_Å": "O 2.14, O 2.20, O 2.33, Si 3.01", "guest_moves_Å": 2.2, "film's_largest_move_Å": 1.6, "lesser_sites_passed": 2}, {"top_eV": 1.05, "neighbours_at_the_top_Å": "O 2.14, O 2.15", "next_site_eV": 0.33, "neighbours_there_Å": "O 2.19, O 2.21, O 2.22, O 2.22", "guest_moves_Å": 2.6, "film's_largest_move_Å": 0.4}, {"top_eV": 0.81, "neighbours_at_the_top_Å": "O 2.20, O 2.21, O 2.65, O 2.75", "next_site_eV": 0.5, "neighbours_there_Å": "O 2.20, O 2.23, O 2.30", "guest_moves_Å": 1.9, "film's_largest_move_Å": 0.2}, {"top_eV": 1.31, "neighbours_at_the_top_Å": "O 2.30, O 2.30", "next_site_eV": 0.8, "neighbours_there_Å": "O 2.10, O 2.17, O 2.17, O 2.30, O 2.31, Si 2.47", "guest_moves_Å": 4.7, "film's_largest_move_Å": 0.3, "lesser_sites_passed": 2}, {"top_eV": 1.27, "neighbours_at_the_top_Å": "O 1.97, O 2.15, O 2.15", "next_site_eV": 0.75, "neighbours_there_Å": "O 2.25, O 2.36, O 2.39, O 2.48, O 2.50, O 2.50, Si 2.65", "guest_moves_Å": 2.8, "film's_largest_move_Å": 0.3, "lesser_sites_passed": 1}], "film's_bonds_changed_at_the_end": {"made": {"Si–O": 1}}, "lasting_change_in_the_film_eV": 0.0}}}, "run_times": ["further relaxations at one charge, in r²SCAN at the searches' cutoff, in our DFT code, 2 runs (111 atoms): 179 to 197 s each on one H100.", "a stretch of the search for hops, in r²SCAN at the searches' cutoff, in our DFT code, 2 runs (111 atoms): 2,014 to 2,547 s each on one H100.", "single points in r²SCAN, with the search for lower states, in our DFT code, 6 runs (110 to 111 atoms): 160 to 933 s each on 8 vCPUs (AMD EPYC 9755).", "single points in r²SCAN, then r²SCAN+rVV10, then PBEsol, with the search for lower states, in our DFT code, 5 runs (111 atoms): 227 to 410 s each on 8 vCPUs (AMD EPYC 9755).", "single points in HSE06, then DD-PBE0, with the search for lower states, in our DFT code, 5 runs (111 atoms): 31 to 45 s each on one H100.", "relaxations of the film with the guest taken out, in r²SCAN at the searches' cutoff, in our DFT code, 2 runs (110 atoms): 170 to 252 s each on 4 vCPUs (AMD EPYC 9755)."]}